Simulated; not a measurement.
{"formula": "Ag2MgSiSe4", "space_group": "I-42m", "property": "Seebeck coefficient against doping and temperature", "of": {"carriers": "electrons"}, "method": {"name": "Boltzmann equation at a constant relaxation time, on HSE06's bands with spin–orbit coupling, as our own script fitted them to its levels and r²SCAN's", "program": "The DFT code and BoltzTraP2 26.3.1", "known_error": "In our only tests with gaps over 1 eV in r²SCAN, on three oxides and TiCoSb, whose gaps reach 2.2 eV, it fell short of all 14 measured coefficients, typically by a third."}, "notes": ["BoltzTraP2 interpolated the bands from 148 k-points that symmetry leaves distinct, and misses further points near the edges by about 1 meV.", "Each mass is that of one parabolic band with as many electrons and the same conductivity or Seebeck coefficient.", "The values without an axis are for grains of all orientations side by side.", "While one sign of carrier conducts, the coefficient depends on how the relaxation time changes with energy, and not on its length. The second set of values has scattering in proportion to the density of states, which in doped crystals missed measurements by more, nearly always falling short, and sometimes had the wrong sign.", "The highest power factor is sought among the dopings of 10¹⁷ to 10²¹ per cm³ that give the coefficient the carriers' own sign, and leave the Fermi level within 0.5 eV of the gap.", "Doping only moves the Fermi level in the static crystal's bands, which is crude at 10²¹ per cm³. Phonon drag and polarons are left out, and whether the crystal can be so doped or so heated isn't calculated.", "The remaining notes are on the crystal's structure and ground state.", "r²SCAN+rVV10 puts Cu's and Ag's filled d levels too high, so such a compound's gap is typically 0.6 to 1.1 eV too narrow, and can close."], "caution": "Some of these results are doubtful; see the notes after them.", "structure": {"cell": {"a": 5.743, "c": 12.034}, "sites": [["Ag", "4d", 0, 0.5, 0.25], ["Mg", "2a", 0, 0, 0], ["Si", "2b", 0, 0, 0.5], ["Se", "8i", 0.2267, 0.2267, 0.3874]], "relaxed_in": "r²SCAN+rVV10", "starting_structure": "a calculated one, made by putting other elements into a structure from the Materials Project or the Crystallography Open Database and relaxing it with the learned potential PET-OMat"}, "values": {"net_doping_per_cm3": [1e+18, 1e+19, 1e+20, 1e+21], "seebeck_coefficient_microvolt_per_K": {"300 K": [-275, -108, -28, null], "600 K": [-366, -180, -56, null], "900 K": [-421, -230, -85, null]}, "seebeck_coefficient_with_scattering_by_density_of_states_microvolt_per_K": {"300 K": [-225, -71, -9, null], "600 K": [-311, -131, -20, null], "900 K": [-363, -174, -33, null]}, "seebeck_coefficient_by_axis_microvolt_per_K": {"a": {"300 K": [-275, -108, -28, null], "600 K": [-365, -180, -56, null], "900 K": [-420, -230, -84, null]}, "c": {"300 K": [-276, -109, -29, null], "600 K": [-367, -182, -58, null], "900 K": [-423, -232, -86, null]}}, "conductivity_over_relaxation_time_1e18_per_ohm_m_s": {"300 K": [0.15, 1.4, 11, null], "600 K": [0.14, 1.4, 11, null], "900 K": [0.13, 1.3, 10, null]}, "conductivity_over_relaxation_time_by_axis_1e18_per_ohm_m_s": {"a": {"300 K": [0.16, 1.5, 11, null], "600 K": [0.15, 1.4, 11, null], "900 K": [0.14, 1.3, 11, null]}, "c": {"300 K": [0.14, 1.3, 10, null], "600 K": [0.13, 1.2, 10, null], "900 K": [0.12, 1.2, 9.8, null]}}, "fermi_level_above_the_conduction_band_bottom_eV": {"300 K": [-0.01, 0.08, 0.36, null], "600 K": [-0.09, 0.06, 0.36, null], "900 K": [-0.19, 0.01, 0.34, null]}, "conductivity_mass_in_electron_masses": {"300 K": [0.19, 0.2, 0.26, null], "600 K": [0.2, 0.21, 0.26, null], "900 K": [0.22, 0.22, 0.27, null]}, "seebeck_mass_in_electron_masses": {"300 K": [0.18, 0.18, 0.2, null], "600 K": [0.18, 0.19, 0.21, null], "900 K": [0.19, 0.19, 0.21, null]}, "highest_power_factor_over_relaxation_time_1e10_W_per_m_K2_s": {"300 K": 1.7, "600 K": 4.6, "900 K": 8.2}, "doping_at_that_power_factor_per_cm3": {"300 K": 7e+18, "600 K": 2e+19, "900 K": 4e+19}, "seebeck_coefficient_at_that_power_factor_microvolt_per_K": {"300 K": -134, "600 K": -138, "900 K": -137}, "gap_of_these_bands_eV": 1.8}, "ground_state": {"method": "r²SCAN+rVV10", "program": "dft", "energy_above_hull_meV_per_atom": 55, "magnetic_order": "none"}, "notes_on_the_results": {"notes": ["The bands are r²SCAN's, corrected by a fit to HSE06's own levels at 41 k-points. Near the edges the fit misses a point that is left out of it by about 2 meV, on average.", "The bands have a gap of 1.80 eV, against a gap of 1.26 eV in r²SCAN with spin–orbit coupling.", "Within 0.3 eV of their bottom, the conduction bands have minima at Γ (one valley).", "A null Seebeck coefficient at one doping is where the Fermi level would lie over 0.5 eV beyond the gap, which wasn't calculated."]}, "run_times": {"this_property": ["r²SCAN single point, 2 runs (8 atoms): 7 s (75 k-points) and 11 s (200 k-points) on 4 vCPUs (AMD EPYC).", "r²SCAN single point with band energies, 3 runs (8 atoms, 75 k-points): from 8 s (bands at 10 k-points) to 17 s (bands at 50 k-points) on 4 vCPUs (AMD EPYC), summing to 35 s.", "r²SCAN+SOC single point with band energies, 3 runs (8 atoms, 75 k-points): from 13 s (bands at 27 k-points) to 34 s (bands at 101 k-points) on 16 vCPUs (AMD EPYC), summing to 63 s.", "r²SCAN+SOC single point with band energies, 4 runs (8 atoms, 75 k-points): from 21 s (bands at 3 k-points) to 26 s (bands at 11 k-points) on 4 vCPUs (AMD EPYC), summing to 92 s.", "Gaussian-process model of a hybrid's correction to the bands, 3 runs: 1 s each on 4 vCPUs (Intel Xeon), summing to 3 s.", "HSE06+SOC single point with band energies, 2 runs (8 atoms, 16 k-points, light settings): 1.8 min (bands at 16 k-points) and 2.3 min (bands at 20 k-points) on 16 vCPUs (AMD EPYC).", "BoltzTraP2, band interpolation and Boltzmann transport (8 atoms, 10 bands, 148 irreducible k-points): 7 s on 4 vCPUs (Intel Xeon).", "BoltzTraP2, band interpolation and search for valleys (8 atoms, 10 bands, 148 irreducible k-points): 7 s on 4 vCPUs (Intel Xeon).", "Together these used 93 vCPU-minutes."]}}